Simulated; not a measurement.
{"what": "The least recoil energy that knocks NH₃ off a surface, as in sputtering and in the ion step of plasma atomic layer etching", "surface": "bare TiN(100), then modified (added H: 8 in the cell, or 11.2 per nm²)", "kick": "It's given to the group NH₃, led by its N, along the outward normal. All its atoms get the same velocity, whereas a real collision usually hits one. Of a recoil of the N alone, only 82% would be the motion of the group as a whole, so its threshold could be quite different.", "series": "Other records change the material, its ending, the modifier, its coverage, the kicked atoms or the angle.", "method": "Born–Oppenheimer molecular dynamics in plane-wave PAW DFT, with r²SCAN in VASP, a cutoff of 400 eV and no dipole correction. It has a shifted 2×2 mesh, Gaussian smearing of 0.2 eV, whose free energy it follows, and the PAW files H, N and Ti_pv.", "search": "The kicked atoms are given one common velocity, and the rest start still, at 0 K. Velocity Verlet moves them on VASP's forces, with no thermostat and a time step that keeps each move under about 0.1 Å. As bonds stretch, the electrons are solved again from spin-polarised starts, and a lower state is taken. A trial near the threshold then goes back to about where that state became the lower. The energy that it still gains is added to the outward motion of the kicked atoms and their ligands. A trial ends once the leading atom has turned back, or has come clear, with whatever it carries, by 2.5 Å more than the covalent radii's sum and at least 4 Å, or by 0.8 Å less once it's over the whole slab and pulled by under 0.2 eV/Å. One that does neither in 1.6 ps or 700 steps, or that nears the slab's next image, counts as not leaving. One that is clear counts as leaving if it has energy to spare. That is its kinetic energy along the normal, less the binding that remains and the numerical drift of the total energy, of which a hot molecule, or one with atoms that weren't kicked, is charged only its rise's share. The binding comes from the slab and the fragment calculated apart, each neutral and as it stands. Kicks are tried until one that takes it off and one that doesn't lie within 6%. That assumes that a stronger kick never does less, which can fail where the atom runs into others or can take them with it. Where that seemed likely, a weaker kick was tried too.", "limits": "This is one site and one direction, and counts only the first flight. What leaves is taken to be neutral, and the electrons stay in their lowest state that was found. Their total spin is free to change, which a real flight may be too quick for, and would then cost more. There are no vibrations, which would spread the threshold, and no spin–orbit coupling, which would lower it for a heavy open-shell atom. It isn't the ion energy at which sputtering begins, since an ion passes on only part of its energy, and that has to be turned outwards.", "check_against_measurements": "Three thresholds in r²SCAN were checked against electron-beam damage. A threshold's largest part is the energy to free an atom, which was checked by 24 elements' cohesive energies, without zero-point or spin–orbit terms. In r²SCAN those are a mean of 0.36 eV (6%) off, and the differences between elements 0.51 eV (25%), of which 94% have the right sign. The three thresholds meet the marks that were set beforehand, and those differences miss theirs, of 20%. Neither check has a surface of this sort, so it's unchecked.", "slab": "Ti₃₂H₈N₃₂, over 71 Å². The slab was cut from the bulk crystal, with 4 atomic layers. The lowest 2 are held at the bulk's places. The modified layer is the lowest, in r²SCAN+rVV10 in our DFT code, of those that learned potentials proposed after 11,277 trial structures. A plasma leaves a layer that is less ordered, and often thicker. Its lattice is r²SCAN+rVV10's, from our DFT code. Its free atoms were relaxed in r²SCAN in VASP, to a largest force of 0.03 eV/Å.", "threshold_in_r²SCAN": {"eV": 1.12, "between_eV": [1.07, 1.129], "found": "where the spare energy vanishes, by interpolation", "the_N_leaves_just_above_it_as": "NH₃", "ratio_to_the_frozen_removal_energy": 0.96}, "the_kicked_atoms": {"about": "In r²SCAN, before the kick. Bonds are judged by distance, up to 1.25 times the covalent radii's sum, but none is counted between a compound's cations, and only one for an H on a non-metal. Bader's charges scatter by about 0.1 e between like atoms.", "kicked_mass_Da": 17.0, "depth_of_the_N_under_the_highest_atom_Å": 0.49, "bonds_to_the_rest_Å": {"N–Ti": [2.26]}, "bonds_within_the_group_Å": {"N–H": [1.02, 1.02, 1.04]}, "Bader_charges_e": {"the_kicked_N": -1.34, "the_whole_group": 0.0, "mean_of_the_atoms_that_hold_it": {"Ti": 1.73}}}, "frozen_removal_energy": {"about": "The energy to take the kicked atoms far away with every atom frozen, theirs and the slab's, as single points on the r²SCAN structure. The slab and the free atoms are each neutral, and each the lowest that a few starting spins led to. The other methods start from r²SCAN's electronic states, and only rVV10 has long-range dispersion. Nothing relaxes, so it's more than a desorption energy.", "eV": {"r²SCAN": 1.17, "r²SCAN+rVV10": 1.34, "PBEsol": 1.22, "RPBE": 0.68}, "the_methods": "agree that it costs energy", "spread_eV": 0.66, "spread_%_of_r²SCAN's": 56.6, "moments_in_r²SCAN_μB": {"free NH₃": 0, "the slab that is left": 0.04}}, "trials_in_r²SCAN": [{"kick_eV": 1.07, "outcome": "NH₃ comes clear, but would fall back", "after_fs": 190, "steps_calculated": 127, "highest_rise_of_the_group's_centre_Å": 3.03, "binding_that_remains_eV": 0.04, "spare_eV": -0.05, "drift_of_the_total_energy_%_of_the_kick": 9.8}, {"kick_eV": 1.129, "outcome": "NH₃ leaves", "after_fs": 160, "steps_calculated": 107, "highest_rise_of_the_group's_centre_Å": 2.97, "binding_that_remains_eV": 0.05, "spare_eV": 0.01, "drift_of_the_total_energy_%_of_the_kick": 9.3}, {"kick_eV": 1.191, "outcome": "NH₃ leaves", "after_fs": 142, "steps_calculated": 95, "highest_rise_of_the_group's_centre_Å": 2.94, "binding_that_remains_eV": 0.05, "spare_eV": 0.07, "drift_of_the_total_energy_%_of_the_kick": 8.9}, {"kick_eV": 1.944, "outcome": "NH₃ leaves", "after_fs": 79, "steps_calculated": 53, "highest_rise_of_the_group's_centre_Å": 2.89, "binding_that_remains_eV": 0.05, "spare_eV": 0.78, "drift_of_the_total_energy_%_of_the_kick": 5.4}], "the_slowest_flight_that_left": {"about": "In r²SCAN, after the kick of 1.129 eV. The rise, the kinetic energy and the pull are along the normal, for the centre of mass of the kicked atoms with any ligands that hung on them, less any that have broken away. Their moment is that within the PAW spheres, which hold only part of it.", "columns": ["fs", "rise_Å", "kinetic_energy_eV", "the_cell's_potential_energy_eV", "pull_back_eV_per_Å", "moment_μB"], "rows": [[16.3, 0.54, 0.76, 0.37, 0.84, 0.0], [34.3, 1.0, 0.44, 0.7, 0.52, 0.0], [61.3, 1.52, 0.26, 0.88, 0.19, 0.0], [92.8, 2.02, 0.2, 0.96, 0.07, 0.0], [127.3, 2.52, 0.17, 1.0, 0.03, 0.0]], "hardest_pull_eV_per_Å": 0.89, "at_a_rise_of_Å": 0.45, "as_NH₃_comes_clear": {"angle_from_the_normal_deg": 14, "kinetic_energy_of_its_sideways_motion_eV": 0.01, "kinetic_energy_of_its_rotation_and_vibration_eV": 0.0, "kinetic_energy_of_the_slab_eV": 0.03, "largest_move_of_an_atom_of_the_slab_Å": 0.26}}, "tests_of_the_method": {"The frozen removal energy in r²SCAN on a shifted 4×4 mesh": {"eV": 1.17, "difference_eV": -0.01, "difference_%": -0.6}}, "structure": {"about": "In Å, with atoms counted from 0.", "cell": [[8.449, 0.0, 0.0], [0.0, 8.449, 0.0], [0.0, 0.0, 23.0]], "symbols": ["Ti", "Ti", "Ti", "Ti", "Ti", "Ti", "Ti", "Ti", "N", "N", "N", "N", "N", "N", "N", "N", "Ti", "Ti", "Ti", "Ti", "Ti", "Ti", "Ti", "Ti", "N", "N", "N", "N", "N", "N", "N", "N", "Ti", "Ti", "Ti", "Ti", "Ti", "Ti", "Ti", "Ti", "N", "N", "N", "N", "N", "N", "N", "N", "Ti", "Ti", "Ti", "Ti", "Ti", "Ti", "Ti", "Ti", "N", "N", "N", "N", "N", "N", "N", "N", "H", "H", "H", "H", "H", "H", "H", "H"], "positions": [[2.112, 4.224, 2.0], [4.224, 6.336, 2.0], [2.112, 0.0, 2.0], [4.224, 2.112, 2.0], [6.336, 4.224, 2.0], [0.0, 6.336, 2.0], [6.336, 0.0, 2.0], [0.0, 2.112, 2.0], [4.224, 4.224, 2.0], [6.336, 6.336, 2.0], [4.224, 0.0, 2.0], [6.336, 2.112, 2.0], [0.0, 4.224, 2.0], [2.112, 6.336, 2.0], [0.0, 0.0, 2.0], [2.112, 2.112, 2.0], [4.224, 4.224, 4.112], [6.336, 6.336, 4.112], [4.224, 0.0, 4.112], [6.336, 2.112, 4.112], [0.0, 4.224, 4.112], [2.112, 6.336, 4.112], [0.0, 0.0, 4.112], [2.112, 2.112, 4.112], [6.336, 4.224, 4.112], [0.0, 6.336, 4.112], [6.336, 0.0, 4.112], [0.0, 2.112, 4.112], [2.112, 4.224, 4.112], [4.224, 6.336, 4.112], [2.112, 0.0, 4.112], [4.224, 2.112, 4.112], [6.363, 4.243, 6.282], [-0.029, 6.37, 6.219], [6.36, -0.019, 6.283], [-0.048, 2.088, 6.289], [2.095, 4.242, 6.26], [4.246, 6.398, 6.279], [2.09, -0.025, 6.279], [4.263, 2.064, 6.269], [0.01, 4.222, 6.25], [2.117, 6.329, 6.251], [0.01, 0.012, 6.265], [2.114, 2.112, 6.262], [4.224, 4.225, 6.257], [6.326, 6.33, 6.262], [4.224, 0.014, 6.28], [6.325, 2.115, 6.266], [0.042, 4.091, 8.261], [2.246, 6.298, 8.266], [0.051, 0.054, 8.374], [2.121, 2.131, 8.278], [4.2, 4.218, 8.264], [6.279, 6.277, 8.366], [4.075, 0.036, 8.427], [6.306, 2.274, 8.37], [2.11, 4.228, 8.443], [4.278, 6.349, 8.424], [2.056, -0.04, 8.452], [4.207, 2.135, 8.409], [6.377, 4.291, 8.448], [-1.08, 7.404, 9.867], [6.211, 2.046, 10.614], [-0.02, 2.058, 8.454], [-0.531, 6.837, 10.512], [8.64, 6.156, 8.228], [5.482, 1.312, 10.714], [6.169, 0.192, 8.211], [-1.799, 7.882, 10.414], [5.905, 2.886, 11.099], [7.073, 1.723, 11.05], [4.51, 0.025, 10.209]], "held_atoms": [0, 1, 2, 3, 4, 5, 6, 7, 8, 9, 10, 11, 12, 13, 14, 15, 16, 17, 18, 19, 20, 21, 22, 23, 24, 25, 26, 27, 28, 29, 30, 31], "kicked_atoms": [62, 66, 69, 70], "direction_of_the_kick": [0, 0, 1], "moves_of_over_0.2_Å_by_the_end_of_the_trial_at_1.129_eV": {"N 62": [-0.15, -0.01, 3.01], "H 66": [0.14, 0.22, 2.14], "H 69": [-0.6, -0.53, 3.12], "H 70": [-0.5, -0.38, 3.11], "H 71": [0.21, 0.12, -0.1]}}, "run_times": ["r²SCAN relaxation in VASP (72 atoms): 1,665 s on 32 vCPUs (Intel Xeon).", "single point in VASP (r²SCAN), 8 runs (68 to 72 atoms): 115 to 763 s each on 32 vCPUs (AMD EPYC, Intel Xeon).", "single points of a free atom or molecule in VASP, in several spin states (r²SCAN), 5 runs (4 atoms): 39 to 48 s each on 16 vCPUs (AMD EPYC, Intel Xeon).", "a leg of a r²SCAN trajectory in VASP, 7 runs (72 atoms): 761 to 4,707 s each on 32 vCPUs (AMD EPYC, Intel Xeon).", "single points in VASP (r²SCAN, r²SCAN+rVV10, PBEsol, RPBE), 2 runs (68 to 72 atoms): 319 to 332 s each on 32 vCPUs (AMD EPYC, Intel Xeon).", "single points of a free atom or molecule in VASP, in several spin states (r²SCAN, r²SCAN+rVV10, PBEsol, RPBE) (4 atoms): 81 s on 16 vCPUs (Intel Xeon).", "r²SCAN single point in VASP, with Bader's charges by critic2 (72 atoms): 188 s on 32 vCPUs (AMD EPYC)."]}